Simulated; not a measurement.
{"material": "amorphous SiO₂/largely crystalline HfO₂ with an oxide layer of 75% Zr and 25% Gd", "family": "dipole layers between amorphous silica and largely crystalline hafnia", "design": {"dopant": "Gd", "codopant": "Zr", "share": 75}, "added_cations_1e14_per_cm2": {"Gd": 1.81, "Zr": 5.44}, "method": "Learned potentials made this structure. NEP89 quenched the two films, and PET-MAD relaxed them, and then, with every mass set to 25 u, melted the middle of the stack at 5000 K, held it at 3200 K for 4.5 ps, cooled it to 1400 K in 9 ps and then to 100 K, and relaxed it. r²SCAN in VASP at 420 eV (PAW, Γ point, dipole correction) then relaxed it for up to 12 steps, towards 0.12 eV/Å. Atoms tagged 0 stayed where the potentials put them, and those tagged 2 moved as one body. A threshold shift is the vacuum step of a blank, which is the same stack with a layer of HfO₂, less this stack's. The learned potential is poor for open 4f shells, so it melted Y in place of Gd, and only the DFT relaxation tells the two apart. There Gd is trivalent, with its 4f electrons held in the core, so their levels are left out of the gap. Our DFT code has no PAW file of Eu, Gd or Yb with 4f in the core, so VASP calculated these cells. The undoped ones are our DFT code's.", "check_against_measurements": "This method missed its check: for six elements, differences between mean shifts were 0.32 V off, where 0.25 was allowed and predicting no change gives 0.44. That supports a large change's direction, and not its size. The other quantities are unchecked. Measured with Gd alone, in other stacks: about −0.35 V from a cap of unknown dose, though +0.11 V without the gate's silicon overlayer (Caraveo-Frescas et al., Applied Physics Letters, 2012). No measured shift was compared for Zr.", "limits": "There is no silicon channel, gate metal or fixed charge, and the layer was put at the interface by hand. The potentials have no explicit long-range electrostatics. PET-MAD's energies favour large dipoles more than r²SCAN's do, so it probably exaggerates differences between layers. The slab's free faces can set its gap. The melt's height is fixed by an assumed volume for each oxide, which the added thickness mostly repeats.", "note": "This is one small glass. Its step scatters from glass to glass by 0.6 to 1.2 V, depending on the layer, so only the mean of many is a prediction. A state's shares are of its weight inside VASP's PAW spheres, and another division would give other shares.", "zero_of_the_shifts": "The blank only adds HfO₂ to HfO₂, which should shift nothing, yet its vacuum step lies 0.26 ± 0.05 V from that of the stack with no layer, for an unknown cause. So the zero of these shifts is unsure by about that much, and those from the blank were mostly more negative than the measured ones. This layer's mean shift is negative from the blank and positive from the stack with no layer, so the calculation doesn't show which way it moves a threshold.", "threshold_shift_of_all_cells_V": {"mean": -0.094, "standard_error": 0.072, "cells": 128, "mean_from_the_stack_with_no_layer": 0.171}, "r2SCAN": {"vacuum_step_hafnia_less_silica_eV": -1.596, "slab_gap_eV": 3.976, "highest_filled_state_shares": {"O": 0.94, "Si": 0.0, "Hf": 0.03, "Zr": 0.02, "Gd": 0.0}, "lowest_empty_state_shares": {"O": 0.12, "Si": 0.0, "Hf": 0.41, "Zr": 0.46, "Gd": 0.01}, "threshold_shift_V": -0.022, "largest_force_left_eV_per_angstrom": 0.228, "dopants": {"Gd": {"effective_coordination_number": 5.41, "oxygen_bond_angstrom": 2.284, "share_of_its_oxygens_on_Si": 0.5, "share_of_its_oxygens_on_Hf": 0.6}, "Zr": {"effective_coordination_number": 5.32, "oxygen_bond_angstrom": 2.09, "share_of_its_oxygens_on_Si": 0.3, "share_of_its_oxygens_on_Hf": 0.57}}, "Si_O_Si_bridges": 42, "oxygens_on_one_Si": 13, "O_O_bonds": 0}, "structure_from_the_learned_potentials": {"cell_angstrom": [10.5, 10.5, 30.0], "elements": "O O O O O O Si Si O Si Si O Si Si O O O Si O O O O O Si O Si O O O O O O Si O O Si Si Si O Si O O O O Si O O O Si O O Si Si Si O Si O O O Si O Si O O O Si O O O Si O O O Hf O Hf O O Hf O O O O O Hf Hf O O O O O O Hf O Hf O O O O Hf O O O O O O Hf Hf Hf Hf O O Hf O O O Hf Hf O O O Hf O O O Hf Hf Hf O Hf O O O Hf Hf O O Hf O O O O O Hf O O Zr O O O O Gd O O Zr O O O Zr Gd O Zr O O O Zr Zr", "tags": "01001011010111000000111110000110010111011001010100001110001000111111111121122112221212221211211211112221111212112222212221212222212112111211211111111111111111111111111", "positions_angstrom": [[6.141, 8.973, 7.777], [10.397, 3.739, 11.7], [9.391, 1.949, 9.537], [10.166, 5.298, 6.731], [1.181, 7.895, 10.325], [6.963, 2.756, 8.89], [8.334, 3.192, 9.656], [1.705, 5.889, 17.078], [1.742, 6.793, 5.959], [4.623, 8.877, 10.992], [8.683, 5.002, 7.337], [8.587, 0.188, 11.58], [8.956, 3.718, 12.443], [3.379, 9.636, 13.711], [5.403, 3.307, 6.932], [3.148, 7.397, 8.136], [1.824, 9.548, 8.46], [3.17, 6.574, 6.731], [3.683, 3.306, 8.91], [4.172, 9.455, 9.526], [6.039, 9.517, 11.551], [8.923, 7.772, 15.311], [9.621, 6.522, 10.944], [3.838, 3.27, 10.57], [4.749, 7.256, 10.786], [0.199, 6.823, 6.481], [8.494, 9.266, 7.053], [4.538, 7.1, 6.003], [6.724, 8.22, 5.482], [4.5, 1.922, 11.249], [1.542, 4.073, 13.738], [7.877, 6.436, 7.116], [0.592, 8.653, 9.047], [2.389, 3.281, 11.277], [10.077, 9.801, 9.53], [9.014, 0.399, 10.017], [0.592, 6.996, 11.515], [7.199, 10.357, 12.386], [7.638, 0.006, 9.291], [8.242, 6.362, 11.769], [4.013, 8.423, 14.553], [3.407, 5.007, 6.983], [8.854, 4.558, 8.91], [1.606, 5.727, 11.628], [5.357, 8.448, 6.42], [8.437, 5.188, 12.879], [4.016, 9.436, 6.762], [6.539, 1.296, 12.756], [8.147, 7.855, 6.271], [7.968, 3.675, 6.652], [6.979, 1.038, 6.944], [7.304, 10.127, 7.765], [4.982, 1.687, 12.796], [5.435, 5.841, 10.377], [7.548, 9.718, 13.856], [4.506, 4.257, 7.898], [0.11, 7.644, 7.883], [5.345, 5.358, 8.812], [8.092, 7.701, 12.626], [3.329, 9.028, 8.21], [9.567, 7.525, 5.503], [6.842, 2.643, 7.28], [7.961, 3.293, 11.229], [6.462, 7.35, 14.581], [3.47, 9.236, 12.117], [7.786, 8.121, 14.164], [4.678, 4.582, 11.091], [3.477, 10.4, 16.842], [6.995, 6.022, 10.794], [1.375, 4.215, 12.098], [0.527, 7.701, 12.932], [4.299, 0.518, 13.803], [10.329, 3.6, 24.516], [5.298, 4.004, 20.498], [7.182, 7.764, 19.901], [10.328, 10.29, 22.991], [5.078, 9.172, 22.704], [6.876, 5.15, 20.899], [7.146, 3.958, 17.436], [5.077, 6.45, 22.504], [5.078, 3.92, 22.694], [6.826, 3.601, 24.514], [1.599, 0.126, 18.737], [8.578, 9.175, 22.698], [5.029, 0.784, 20.371], [6.828, 5.039, 22.985], [10.33, 6.406, 24.456], [10.326, 1.157, 24.468], [4.01, 2.502, 19.786], [1.577, 9.17, 22.699], [10.325, 5.379, 20.798], [1.682, 3.254, 19.3], [1.577, 7.698, 24.088], [5.419, 4.312, 18.493], [3.377, 3.728, 18.191], [8.579, 3.925, 22.702], [6.903, 10.397, 20.812], [1.501, 7.89, 19.634], [9.355, 4.091, 16.606], [6.555, 9.16, 18.698], [5.086, 1.199, 22.507], [8.578, 6.453, 22.502], [3.325, 8.846, 24.518], [6.57, 2.432, 20.588], [3.15, 0.271, 20.941], [10.402, 10.397, 20.753], [9.132, 6.267, 16.942], [1.578, 2.451, 24.093], [8.408, 6.332, 20.308], [5.077, 7.699, 24.091], [0.256, 2.053, 17.396], [8.321, 2.43, 18.47], [10.33, 5.037, 22.985], [3.328, 6.404, 24.46], [1.582, 6.448, 22.502], [10.326, 8.848, 24.515], [3.328, 10.284, 22.99], [10.474, 9.211, 18.982], [6.827, 6.407, 24.459], [6.828, 8.848, 24.517], [8.579, 1.205, 22.507], [1.479, 1.358, 20.364], [1.58, 3.918, 22.698], [9.34, 7.541, 18.566], [3.329, 3.598, 24.515], [3.329, 5.036, 22.985], [8.577, 7.703, 24.087], [5.079, 2.453, 24.089], [3.33, 1.156, 24.459], [8.328, 1.343, 20.32], [1.574, 1.198, 22.51], [5.294, 8.041, 17.48], [3.423, 5.023, 20.846], [6.828, 10.291, 22.992], [10.199, 3.576, 18.634], [8.639, 10.346, 18.738], [1.871, 2.051, 15.237], [8.578, 2.452, 24.094], [5.76, 0.83, 18.423], [10.088, 2.416, 20.349], [6.832, 1.158, 24.467], [4.255, 5.259, 15.469], [4.666, 3.005, 13.656], [1.669, 5.964, 20.186], [0.373, 9.334, 16.961], [8.478, 4.994, 18.756], [1.5, 0.509, 16.495], [4.806, 9.354, 19.632], [0.424, 6.171, 15.96], [2.494, 7.287, 16.584], [2.02, 4.305, 16.605], [0.709, 8.104, 14.952], [6.978, 10.079, 16.638], [4.116, 2.625, 16.648], [4.919, 7.1, 15.706], [7.221, 5.711, 16.576], [6.936, 2.255, 16.28], [2.905, 5.734, 18.43], [0.028, 2.968, 15.248], [3.248, 8.665, 18.307], [1.954, 9.915, 14.49], [3.286, 3.642, 14.899], [9.172, 2.908, 13.801], [0.535, 5.562, 18.305], [9.86, 0.983, 15.457], [8.468, 0.943, 16.881], [5.278, 0.86, 16.532]]}, "structure_after_r2SCAN": {"cell_angstrom": [10.5, 10.5, 30.0], "elements": "O O O O O O Si Si O Si Si O Si Si O O O Si O O O O O Si O Si O O O O O O Si O O Si Si Si O Si O O O O Si O O O Si O O Si Si Si O Si O O O Si O Si O O O Si O O O Si O O O Hf O Hf O O Hf O O O O O Hf Hf O O O O O O Hf O Hf O O O O Hf O O O O O O Hf Hf Hf Hf O O Hf O O O Hf Hf O O O Hf O O O Hf Hf Hf O Hf O O O Hf Hf O O Hf O O O O O Hf O O Zr O O O O Gd O O Zr O O O Zr Gd O Zr O O O Zr Zr", "tags": "01001011010111000000111110000110010111011001010100001110001000111111111121122112221212221211211211112221111212112222212221212222212112111211211111111111111111111111111", "positions_angstrom": [[6.141, 8.973, 7.777], [10.315, 3.648, 11.594], [9.391, 1.949, 9.537], [10.166, 5.298, 6.731], [1.245, 7.92, 10.299], [6.963, 2.756, 8.89], [8.33, 3.192, 9.642], [1.398, 5.906, 16.791], [1.742, 6.793, 5.959], [4.626, 8.864, 10.977], [8.683, 5.002, 7.337], [8.581, 0.237, 11.566], [8.889, 3.751, 12.369], [3.375, 9.613, 13.726], [5.403, 3.307, 6.932], [3.148, 7.397, 8.136], [1.824, 9.548, 8.46], [3.17, 6.574, 6.731], [3.683, 3.306, 8.91], [4.172, 9.455, 9.526], [6.04, 9.544, 11.474], [8.658, 7.747, 15.156], [9.626, 6.528, 10.715], [3.824, 3.235, 10.554], [4.742, 7.247, 10.782], [0.199, 6.823, 6.481], [8.494, 9.266, 7.053], [4.538, 7.1, 6.003], [6.724, 8.22, 5.482], [4.499, 1.885, 11.211], [1.421, 4.16, 13.569], [7.877, 6.436, 7.116], [0.592, 8.653, 9.047], [2.365, 3.155, 11.248], [10.077, 9.801, 9.53], [9.021, 0.405, 10.006], [0.613, 6.88, 11.333], [7.169, 10.4, 12.311], [7.638, 0.006, 9.291], [8.283, 6.41, 11.605], [4.097, 8.541, 14.681], [3.407, 5.007, 6.983], [8.854, 4.558, 8.91], [1.571, 5.576, 11.267], [5.357, 8.448, 6.42], [8.525, 5.282, 12.754], [4.016, 9.436, 6.762], [6.51, 1.319, 12.744], [8.147, 7.855, 6.271], [7.968, 3.675, 6.652], [6.979, 1.038, 6.944], [7.304, 10.127, 7.765], [4.954, 1.696, 12.765], [5.411, 5.827, 10.375], [7.468, 9.701, 13.758], [4.506, 4.257, 7.898], [0.11, 7.644, 7.883], [5.345, 5.358, 8.812], [8.203, 7.798, 12.408], [3.329, 9.028, 8.21], [9.567, 7.525, 5.503], [6.842, 2.643, 7.28], [7.87, 3.325, 11.189], [6.324, 7.226, 14.052], [3.519, 9.198, 12.146], [7.652, 8.088, 13.907], [4.631, 4.571, 11.085], [3.228, 10.446, 16.692], [6.975, 6.022, 10.752], [1.301, 4.142, 11.926], [0.565, 7.422, 12.812], [4.264, 0.551, 13.819], [10.045, 3.676, 24.204], [5.039, 4.055, 20.213], [6.998, 7.892, 19.719], [10.043, 10.366, 22.679], [4.794, 9.248, 22.392], [6.587, 5.23, 20.602], [6.88, 3.969, 17.154], [4.793, 6.526, 22.193], [4.794, 3.996, 22.383], [6.541, 3.677, 24.202], [1.265, 0.236, 18.483], [8.293, 9.251, 22.386], [4.743, 0.841, 20.059], [6.543, 5.115, 22.673], [10.046, 6.482, 24.144], [10.041, 1.233, 24.156], [3.738, 2.566, 19.512], [1.292, 9.246, 22.387], [10.034, 5.42, 20.499], [1.402, 3.392, 19.115], [1.292, 7.774, 23.776], [5.156, 4.352, 18.215], [3.103, 3.787, 17.957], [8.294, 4.001, 22.39], [6.62, 10.476, 20.526], [1.212, 7.915, 19.358], [9.012, 4.13, 16.405], [6.323, 9.224, 18.474], [4.801, 1.275, 22.195], [8.293, 6.529, 22.19], [3.04, 8.922, 24.206], [6.305, 2.503, 20.299], [2.866, 0.339, 20.636], [10.126, 10.451, 20.486], [8.859, 6.28, 16.701], [1.293, 2.527, 23.781], [8.131, 6.39, 20.028], [4.793, 7.775, 23.779], [0.127, 2.259, 17.158], [8.054, 2.471, 18.186], [10.045, 5.113, 22.673], [3.044, 6.48, 24.148], [1.298, 6.523, 22.19], [10.042, 8.924, 24.203], [3.043, 10.36, 22.678], [10.216, 9.254, 18.724], [6.542, 6.483, 24.147], [6.544, 8.924, 24.205], [8.294, 1.281, 22.195], [1.195, 1.435, 20.097], [1.295, 3.994, 22.386], [9.079, 7.579, 18.292], [3.044, 3.674, 24.203], [3.044, 5.112, 22.673], [8.292, 7.779, 23.775], [4.795, 2.529, 23.777], [3.046, 1.232, 24.148], [8.04, 1.394, 20.025], [1.289, 1.274, 22.198], [5.168, 7.965, 17.323], [3.155, 5.078, 20.546], [6.544, 10.366, 22.68], [9.9, 3.652, 18.426], [8.38, 10.403, 18.461], [1.692, 2.073, 15.001], [8.294, 2.528, 23.782], [5.536, 0.867, 18.166], [9.798, 2.452, 20.076], [6.548, 1.234, 24.155], [4.067, 5.294, 15.345], [4.609, 3.032, 13.579], [1.39, 5.989, 19.896], [0.112, 9.386, 16.749], [8.156, 5.058, 18.481], [1.244, 0.576, 16.305], [4.556, 9.41, 19.35], [0.099, 6.096, 15.678], [2.098, 7.316, 16.306], [1.766, 4.332, 16.334], [0.473, 8.134, 14.765], [6.685, 10.094, 16.384], [3.843, 2.646, 16.465], [5.071, 6.98, 15.538], [6.889, 5.772, 16.291], [6.649, 2.284, 16.017], [2.606, 5.792, 18.142], [-0.085, 3.109, 15.127], [3.033, 8.6, 18.004], [1.885, 9.873, 14.351], [3.13, 3.672, 14.71], [9.012, 2.963, 13.74], [0.239, 5.593, 18.028], [9.705, 1.032, 15.32], [8.176, 0.96, 16.592], [4.991, 0.863, 16.248]]}, "run_times": ["melt and quench of 2 cells with the learned potential PET-MAD, 64 runs (167 atoms): 2,199 to 8,080 s each on 4 vCPUs (AMD EPYC, Intel Xeon).", "r²SCAN relaxation in VASP, 128 runs (167 atoms): 835 to 5,429 s each on 16 vCPUs (AMD EPYC, Intel Xeon).", "HSE06 single point in VASP, 4 runs (167 atoms): 1,705 to 3,071 s each on 16 vCPUs (AMD EPYC, Intel Xeon)."]}